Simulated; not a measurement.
{"formula": "Ti2V4In3C3", "space_group": "C2/c", "property": "relaxed structure and formation energy", "method": {"name": "r²SCAN", "program": "dft", "known_error": "On alloys and other crystals with few anions or none in our tests, it missed measured formation enthalpies by 0.05 eV per atom and volumes by 1.5% on average. Its competing phases and elements may have used any of our builds. Put on one zero, their energies agreed within 0.13 meV per atom in nine of ten, but about one magnetic run in fifty ended in another state."}, "notes": ["A learned potential took the relaxation's first steps, and DFT finished it. No distortion of lower symmetry was looked for, except any that an order of spins or orbitals brings, so the crystal may be unstable against one.", "The hull is built from a list of measured and predicted phases of these elements, in the same method. Most of those were relaxed by a learned potential and then loosely by DFT, which in a few left the potential's cell as it was.", "In our tests the cohesive energies of 22 transition metals missed by 0.4 eV per atom on average, and a compound carries its elements' errors in proportion.", "The states at the Fermi level are averaged over about 0.1 eV.", "A label such as V1 counts that element's sites, in the structure's order.", "The formation energy is relative to ω-Ti (lower in r²SCAN than its usual form), bcc V, tetragonal In and graphite.", "Our list of phases has no other structure of this formula, so none was compared."], "values": {"formation_energy_eV_per_atom": -0.556, "energy_above_hull_meV_per_atom": 1, "cohesive_energy_eV_per_atom": 5.4, "band_gap_eV": 0.0, "states_at_fermi_level_per_eV_per_atom": 0.59, "unenhanced_sommerfeld_coefficient_mJ_per_K2_per_mol_of_atoms": 1.39, "density_g_per_cm3": 6.8, "volume_Å3_per_atom": 13.84, "magnetic_order": "none", "dimensions_of_bonding": 3, "is_polar": false, "nearest_neighbours_Å": {"V–C": 2.02, "Ti–C": 2.11, "Ti–In": 2.92}, "neighbours": {"Ti": "3 C at 2.11 Å, 8 V at 2.77 to 3.09 Å, 1 Ti at 2.86 Å and 3 In (2 at 2.92 and 1 at 2.93 Å)", "V1 and V2": "3 C at 2.02 to 2.04 Å, 5 V (2 at 2.69 and 3 at 3.03 to 3.08 Å), 4 Ti at 2.77 to 3.09 Å and 3 In at 2.95 to 2.97 Å", "In1 and In2": "2 Ti at 2.92 to 2.93 Å, 4 V at 2.95 to 2.97 Å and 6 In at 3.00 to 3.19 Å [anticuboctahedron]", "C1 and C2": "4 V at 2.02 to 2.04 Å and 2 Ti at 2.11 Å [CV₄Ti₂ octahedron, angles 83 to 99°]"}, "lowest_mixture_of_other_formulas": [{"formula": "V2InC", "space_group": "P6_3/mmc", "share_of_atoms": 0.667, "formation_energy_eV_per_atom": -0.438, "structure_is_from": "the Materials Project"}, {"formula": "Ti2InC", "space_group": "P6_3/mmc", "share_of_atoms": 0.333, "formation_energy_eV_per_atom": -0.794, "structure_is_from": "the Materials Project"}], "energy_above_that_mixture_meV_per_atom": 1}, "structure": {"cell": {"a": 9.185, "b": 5.308, "c": 13.97, "beta": 102.71}, "sites": [["Ti", "8f", 0.0538, 0.082, 0.9167], ["V", "8f", 0.1077, 0.4132, 0.0739], ["V", "8f", 0.2272, 0.4184, 0.4262], ["In", "4e", 0, 0.5698, 0.25], ["In", "8f", 0.174, 0.0904, 0.2511], ["C", "4c", 0.25, 0.25, 0], ["C", "8f", 0.0846, 0.2533, 0.5]], "relaxed_in": "r²SCAN", "before_relaxation": {"source": "a calculated one from the Open Quantum Materials Database", "space_group": "C2/c", "cell": {"a": 9.227, "b": 5.33, "c": 14.014, "beta": 102.67}, "sites": [["Ti", "8f", 0.0542, 0.0819, 0.9171], ["V", "8f", 0.1077, 0.4131, 0.0739], ["V", "8f", 0.2274, 0.4184, 0.4261], ["In", "4e", 0, 0.5712, 0.25], ["In", "8f", 0.1734, 0.09, 0.2509], ["C", "4c", 0.25, 0.25, 0], ["C", "8f", 0.0848, 0.2544, 0.5]]}}, "notes_on_the_results": {"notes": ["Through its 3 C, Ti shares edges with 1 Ti and 2 V, and corners with 1 Ti (Ti–C–Ti 180°) and 8 V. Through its 3 C, each V shares edges with 1 Ti and 2 V, and corners with 4 Ti and 5 V (V–C–V 97 to 180°). That count leaves out In.", "No lower state came from starting with parallel or opposed spins. The first, coarse run had moments, which died in the relaxation."]}, "run_times": {"relaxation_and_ground_state": ["The learned potential PET-OMat, first guess at the structure, which DFT may not use (24 atoms): 11 s on 4 vCPUs (AMD EPYC).", "r²SCAN single point, 12 runs: from 14 s (24 atoms, 96 k-points, spin-polarised, light settings) to 62 s (48 atoms, 48 k-points, spin-polarised, light settings) on 16 vCPUs, summing to 6.6 min.", "r²SCAN relaxation, 2 runs (24 atoms, 120 k-points, spin-polarised, 11 steps): 3.2 to 3.3 min each on 16 vCPUs (Intel Xeon).", "r²SCAN single point with band energies (24 atoms, 160 k-points, bands at 215 k-points): 60 s on 16 vCPUs (Intel Xeon).", "Together these used 3.8 vCPU-hours."]}}